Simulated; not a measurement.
{"material": "Pm-3m Ni₃Si(110) on P-62m TaN(10-11)", "family": "joints between two conductors", "design": {"substrate": "TaN", "film": "Ni3Si", "fit": 1}, "method": "One abrupt interface between two stoichiometric slabs in vacuum, at 0 K, with the film strained to the substrate. Indices are on the axes of each space group's standard setting. Each crystal was relaxed beforehand in r²SCAN+rVV10 in VASP. The learned potential PET-MAD ranked its faces and endings, and with D3 chose the arrangement, and but for magnetic metals and some other magnets set the film's thinning and inner displacements and each slab's far face, which DFT holds as they are. r²SCAN+rVV10 in our DFT code (PAW, 480 eV, dipole correction) relaxed up to 6 Å on each side of the interface, and the same atoms of each slab alone, for up to three pairs of endings. The values are those of the pair with the highest work of separation less the cost of its two cuts, which is the potential's less what the bare slabs gain in DFT.", "check_against_measurements": {"summary": "The works were compared with published values for 30 pairs. The 6 pairs of solid elements, whose values rest on estimated surface energies, were 0.27 J/m² off (root mean square), but the 24 of a metal on a carbide, nitride or boride, mostly measured as liquid drops and then raised by 28% (the median by which the solid metals' calculated surface energies exceed their liquids' measured surface tensions), were 1.3 J/m² too high on average, and their differences hardly beat predicting none (1.15 against 1.26 J/m²). The work functions of 41 faces, nearly all of elements, were 0.31 eV off, and 0.11 eV too low on average. Works between other compounds, and the distance, are unchecked. About a fifth of the library was added after this comparison: most of its magnets, ordered alloys and semimetals, every crystal of over 24 atoms, and those with Pr, Nd or a noble gas.", "properties": {"work of separation": {"bar": "missed, with an error in a change of 1.18 J/m², against a bar of 0.45 and 1.44 for predicting no change", "least_change_taken_as_resolved": "1.45 J/m²"}, "contact potential": {"bar": "missed, with an error in a change of 0.41 eV, against a bar of 0.30 and 0.82 for predicting no change", "least_change_taken_as_resolved": "0.45 eV"}}}, "warnings": ["Nothing tests how far the two crystals would react in time, or whether this interface could be grown. Other faces, endings or oxygen contents can give very different values."], "caution": "Some of these results are doubtful; see the notes after them.", "substrate": {"formula": "TaN", "space_group": "P-62m", "lattice_lengths_A": [5.193, 5.193, 2.905], "face": "(10-11)", "cells_in_the_ending": 1, "outer_planes_before_relaxing": "N, Ta at 0.6 Å, TaN at 1.0 Å, Ta at 1.4 Å", "on_the_relaxed_bare_face": "each element's outermost atom lies at a depth of 0.0 Å for N and 0.6 Å for Ta", "bare_work_function_eV": 4.1}, "film": {"formula": "Ni3Si", "space_group": "Pm-3m", "lattice_lengths_A": [3.458, 3.458, 3.458], "face": "(110)", "cells_in_the_ending": 1, "outer_planes_before_relaxing": "Ni₂, NiSi at 1.2 Å, Ni₂ at 2.4 Å", "on_the_relaxed_bare_face": "each element's outermost atom lies at a depth of 0.0 Å for Ni and 1.1 Å for Si", "note": "The lattice lengths are the unstrained crystal's, and the bare levels the strained film's.", "bare_work_function_eV": 4.54}, "fit": "5 cells of Ni₃Si(110) on 3 of TaN(10-11), with [1-1-1] along [11-2-3], in 83.4 Å² and 190 atoms; the film is strained by +3.4% and −4.6% in the plane and +0.1% along its normal", "values": {"work_of_separation_J_per_m2": 3.92, "shortest_distance_across_A": 1.82, "contact_potential_eV": 0.44}, "standard_errors": {}, "definitions": {"work_of_separation_J_per_m2": "The energy to part the interface into two relaxed slabs, with the film still strained.", "shortest_distance_across_A": "The shortest distance between an atom of the substrate and one of the film.", "contact_potential_eV": "The film's work function less the substrate's, on the bare faces that join."}, "search": ["the learned potential PET-MAD, with D3's dispersion, relaxed 32 placings of 3 pairs of endings, and has a work of separation of 3.94 J/m² for this one", "TaN ends, before relaxing and in one cell of its face, in N, Ta at 0.6 Å, TaN at 1.0 Å, Ta at 1.4 Å", "Ni₃Si ends, before relaxing and in one cell of its face, in Ni₂, NiSi at 1.2 Å, Ni₂ at 2.4 Å"], "other_endings": ["in the same DFT with Ni₃Si ending in Ni, NiSi at 1.2 Å, Ni₂ at 2.4 Å (the cut goes through a plane of Ni₂, and leaves it partly filled, with Ni), which ranks 0.50 J/m² behind: contact potential −0.12 eV and work of separation 3.65 J/m², with a bare work function of 3.99 eV for Ni₃Si and Ni–N nearest across (its joined cell's furthest atom, of Ni, moved 0.66 Å)", "in the same DFT with Ni₃Si ending in NiSi, Ni₂ at 1.2 Å, NiSi at 2.4 Å, which ranks 1.16 J/m² behind: contact potential +0.64 eV and work of separation 2.75 J/m², with a bare work function of 4.75 eV for Ni₃Si and Si–N nearest across (its joined cell's furthest atom, of Ni, moved 1.65 Å; less sure, for a rearranged joined cell)"], "bonding": "shortest distance across 1.82 Å (Ni–N, the film's atom first); contacts within 1.17 times their covalent radii and 0.7 Å of both atoms' shortest: Ni–N 8.4 per nm² at 1.82–2.25 Å, Ni–Ta 22.8 per nm² at 2.37–3.07 Å, Si–Ta 1.2 per nm² at 3.11 Å", "structure": {"cell_A": [[-2.596, 5.354, 0.0], [-12.982, -5.354, 0.0], [0.0, 0.0, 38.4]], "symbols": "N Ta Ta N Ta N N Ta Ta N Ta N N Ta Ta N Ta N N Ta Ta N Ta N N Ta Ta N Ta N N Ta Ta N Ta N N Ta Ta N Ta N N Ta Ta N Ta N N Ta Ta N Ta N N Ta Ta N Ta N N Ta Ta N Ta N N Ta Ta N Ta N N Ta Ta N Ta N N Ta Ta N Ta N N Ta Ta N Ta N Ni Si Ni Ni Ni Si Ni Ni Ni Si Ni Ni Ni Si Ni Ni Ni Si Ni Ni Ni Si Ni Ni Ni Si Ni Ni Ni Si Ni Ni Ni Si Ni Ni Ni Si Ni Ni Ni Si Ni Ni Ni Si Ni Ni Ni Si Ni Ni Ni Si Ni Ni Ni Si Ni Ni Ni Si Ni Ni Ni Si Ni Ni Ni Si Ni Ni Ni Si Ni Ni Ni Si Ni Ni Ni Si Ni Ni Ni Si Ni Ni Ni Si Ni Ni Ni Si Ni Ni Ni Si Ni Ni", "substrate_atoms": 90, "positions_from_the_learned_potential_A": [[-1.62, -0.64, 7.38], [-5.15, 3.07, 7.97], [-7.79, 0.84, 8.25], [-9.79, 1.02, 8.16], [-5.17, -0.99, 8.63], [-6.8, 2.4, 9.17], [-4.18, 3.25, 9.75], [-5.2, 1.42, 10.28], [-2.61, -0.6, 10.67], [-4.63, -0.63, 10.68], [-7.79, 2.68, 11.08], [-6.77, 0.85, 11.64], [-9.37, 1.68, 12.17], [-5.19, -0.15, 12.72], [-5.19, 3.15, 13.13], [-7.23, 3.15, 13.13], [-7.79, 1.12, 13.52], [-4.18, 4.62, 14.09], [-9.39, 0.12, 14.58], [-5.19, -1.72, 15.18], [-5.2, 1.57, 15.58], [-7.23, 1.59, 15.55], [-2.6, -0.5, 16.01], [-4.18, 3.02, 16.58], [-4.2, -1.48, 17.12], [-7.81, 1.96, 17.61], [-10.32, 0.11, 18.02], [-2.04, -0.04, 18.03], [-5.24, 3.2, 18.46], [-9.42, 1.67, 18.93], [-12.01, -0.64, 7.38], [-12.94, -2.28, 7.97], [-2.6, 0.84, 8.25], [-4.59, 1.02, 8.16], [-2.57, 4.36, 8.63], [-1.61, 2.4, 9.17], [-11.97, -2.11, 9.75], [-12.98, -3.94, 10.28], [-12.99, -0.6, 10.67], [-15.02, -0.63, 10.68], [-2.59, 2.68, 11.08], [-1.58, 0.85, 11.64], [-4.18, 1.68, 12.17], [-2.6, 5.2, 12.72], [-12.98, -2.2, 13.13], [-2.04, 3.15, 13.13], [-2.59, 1.11, 13.55], [-11.98, -0.72, 14.06], [-4.18, 0.11, 14.64], [-2.6, 3.62, 15.2], [-12.99, -3.77, 15.58], [-2.02, 1.57, 15.61], [-12.98, -0.45, 15.96], [-11.99, -2.28, 16.52], [-14.55, -1.43, 17.09], [-2.56, 1.99, 17.68], [-5.37, -0.04, 18.03], [-12.35, 0.08, 17.97], [-12.94, -1.93, 18.41], [-4.24, 1.44, 18.7], [-6.82, -0.64, 7.38], [-7.75, -2.28, 7.97], [-12.99, 0.84, 8.25], [-12.38, -4.34, 8.16], [-10.36, -0.99, 8.63], [-9.4, -2.96, 9.17], [-6.78, -2.11, 9.75], [-10.39, 1.42, 10.28], [-7.8, -0.6, 10.67], [-9.83, -0.63, 10.68], [-10.38, -2.67, 11.08], [-11.97, 0.85, 11.64], [-11.97, -3.67, 12.17], [-10.39, -0.15, 12.72], [-7.79, -2.2, 13.13], [-9.83, -2.2, 13.13], [-10.39, -4.24, 13.53], [-6.77, -0.72, 14.05], [-14.58, 0.11, 14.63], [-10.41, -1.72, 15.14], [-10.39, 1.61, 15.54], [-9.81, -3.76, 15.55], [-7.81, -0.47, 15.9], [-6.77, -2.27, 16.49], [-9.42, -1.43, 16.95], [-10.41, -3.32, 17.6], [-0.05, -0.01, 18.12], [-7.38, -0.03, 17.92], [-7.91, -2.06, 18.32], [-12.07, -3.77, 18.77], [-6.09, -0.59, 31.02], [-8.17, 0.48, 30.94], [-9.98, -0.6, 29.93], [-7.91, -1.66, 29.93], [-8.17, 0.48, 28.62], [-6.09, -0.59, 28.68], [-7.9, -1.67, 27.45], [-9.99, -0.6, 27.45], [-6.09, -0.6, 26.23], [-8.17, 0.47, 26.23], [-10.0, -0.58, 24.94], [-7.94, -1.63, 25.11], [-8.17, 0.51, 23.79], [-6.08, -0.54, 23.84], [-7.84, -1.73, 22.79], [-9.9, -0.6, 22.34], [-6.15, -0.47, 21.49], [-8.15, 0.67, 21.47], [-10.34, -1.67, 19.66], [-8.17, -1.34, 20.56], [-10.25, 1.55, 31.02], [-9.73, -2.74, 30.94], [-11.54, -3.81, 29.93], [-12.07, 0.48, 29.93], [-9.72, -2.74, 28.62], [-10.24, 1.55, 28.68], [-12.06, 0.47, 27.45], [-11.54, -3.81, 27.45], [-10.24, 1.55, 26.23], [-9.72, -2.74, 26.23], [-11.52, -3.84, 25.07], [-12.07, 0.44, 24.96], [-9.7, -2.75, 23.85], [-10.25, 1.49, 23.72], [-12.0, 0.49, 22.42], [-11.51, -3.8, 22.73], [-10.22, 1.45, 20.76], [-9.62, -2.84, 21.5], [-11.37, -3.9, 20.43], [-12.13, 0.08, 19.93], [-11.8, -1.67, 31.02], [-13.88, -0.59, 30.94], [-2.71, 3.69, 29.93], [-13.63, -2.73, 29.93], [-13.88, -0.6, 28.62], [-11.8, -1.67, 28.68], [-13.61, -2.74, 27.45], [-2.72, 3.69, 27.45], [-11.8, -1.67, 26.23], [-13.88, -0.6, 26.23], [-2.69, 3.69, 25.02], [-13.59, -2.73, 25.01], [-13.86, -0.65, 23.68], [-11.78, -1.68, 23.81], [-13.65, -2.86, 22.58], [-2.76, 3.56, 22.59], [-11.87, -1.77, 21.47], [-13.88, -0.85, 21.18], [-2.64, 3.63, 20.0], [-13.82, -3.32, 20.14], [-0.38, 0.48, 31.02], [-2.46, 1.55, 30.94], [-4.27, 0.47, 29.93], [-2.2, -0.59, 29.93], [-2.45, 1.55, 28.62], [-0.38, 0.48, 28.68], [-2.19, -0.6, 27.45], [-4.27, 0.47, 27.45], [-0.38, 0.47, 26.23], [-2.45, 1.55, 26.23], [-4.28, 0.47, 25.05], [-2.19, -0.62, 25.0], [-2.45, 1.52, 23.88], [-0.36, 0.44, 23.85], [-2.21, -0.57, 22.53], [-4.28, 0.54, 22.65], [-0.21, 0.3, 21.55], [-2.53, 1.54, 21.48], [-4.33, 0.56, 20.3], [-2.04, -0.27, 20.04], [-4.53, 2.62, 31.02], [-6.61, 3.69, 30.94], [-8.42, 2.62, 29.93], [-6.36, 1.55, 29.93], [-6.61, 3.69, 28.62], [-4.53, 2.62, 28.68], [-6.34, 1.54, 27.45], [-8.43, 2.62, 27.45], [-4.53, 2.62, 26.23], [-6.61, 3.69, 26.23], [-8.47, 2.65, 24.96], [-6.37, 1.57, 25.03], [-4.03, -1.63, 23.78], [-4.54, 2.64, 23.81], [-6.32, 1.66, 22.6], [-8.42, 2.65, 22.45], [-4.59, 2.75, 21.26], [-4.01, -1.56, 21.23], [-5.85, -2.28, 19.96], [-6.5, 1.65, 20.15]], "relaxed_positions_A": [[-1.62, -0.64, 7.38], [-5.15, 3.07, 7.97], [-7.79, 0.84, 8.25], [-9.79, 1.02, 8.16], [-5.17, -0.99, 8.63], [-6.8, 2.4, 9.17], [-4.18, 3.25, 9.75], [-5.2, 1.42, 10.28], [-2.61, -0.6, 10.67], [-4.63, -0.63, 10.68], [-7.79, 2.68, 11.08], [-6.77, 0.85, 11.64], [-9.37, 1.68, 12.17], [-5.19, -0.15, 12.72], [-5.19, 3.15, 13.13], [-7.23, 3.15, 13.13], [-7.79, 1.11, 13.52], [-4.18, 4.63, 14.1], [-9.38, 0.11, 14.58], [-5.19, -1.73, 15.18], [-5.2, 1.57, 15.57], [-7.23, 1.57, 15.54], [-2.6, -0.5, 16.02], [-4.17, 3.04, 16.58], [-4.21, -1.5, 17.1], [-7.81, 1.94, 17.63], [-10.36, 0.1, 17.99], [-2.05, -0.03, 18.03], [-5.25, 3.2, 18.48], [-9.45, 1.66, 18.9], [-12.01, -0.64, 7.38], [-12.94, -2.28, 7.97], [-2.6, 0.84, 8.25], [-4.59, 1.02, 8.16], [-2.57, 4.36, 8.63], [-1.61, 2.4, 9.17], [-11.97, -2.11, 9.75], [-12.98, -3.94, 10.28], [-12.99, -0.6, 10.67], [-15.02, -0.63, 10.68], [-2.59, 2.68, 11.08], [-1.58, 0.85, 11.64], [-4.18, 1.68, 12.17], [-2.6, 5.2, 12.72], [-12.98, -2.2, 13.13], [-2.04, 3.15, 13.13], [-2.6, 1.1, 13.55], [-11.97, -0.71, 14.07], [-4.18, 0.1, 14.62], [-2.6, 3.62, 15.21], [-12.99, -3.76, 15.57], [-2.04, 1.57, 15.6], [-12.98, -0.45, 15.96], [-11.98, -2.27, 16.5], [-14.55, -1.43, 17.07], [-2.57, 1.99, 17.69], [-5.31, -0.01, 18.01], [-12.38, 0.09, 17.96], [-12.95, -1.94, 18.41], [-4.22, 1.48, 18.75], [-6.82, -0.64, 7.38], [-7.75, -2.28, 7.97], [-12.99, 0.84, 8.25], [-12.38, -4.34, 8.16], [-10.36, -0.99, 8.63], [-9.4, -2.96, 9.17], [-6.78, -2.11, 9.75], [-10.39, 1.42, 10.28], [-7.8, -0.6, 10.67], [-9.83, -0.63, 10.68], [-10.38, -2.67, 11.08], [-11.97, 0.85, 11.64], [-11.97, -3.67, 12.17], [-10.39, -0.15, 12.72], [-7.79, -2.2, 13.13], [-9.83, -2.2, 13.13], [-10.4, -4.25, 13.52], [-6.76, -0.72, 14.06], [-14.57, 0.1, 14.61], [-10.4, -1.72, 15.14], [-10.39, 1.6, 15.53], [-9.83, -3.76, 15.54], [-7.8, -0.48, 15.91], [-6.77, -2.29, 16.49], [-9.4, -1.43, 16.94], [-10.42, -3.31, 17.6], [-0.06, 0.01, 18.09], [-7.31, -0.04, 17.9], [-7.9, -2.04, 18.34], [-12.08, -3.74, 18.76], [-6.06, -0.63, 31.06], [-8.14, 0.44, 30.97], [-9.95, -0.63, 29.96], [-7.88, -1.7, 29.97], [-8.13, 0.44, 28.66], [-6.06, -0.63, 28.71], [-7.87, -1.7, 27.49], [-9.95, -0.63, 27.48], [-6.06, -0.63, 26.27], [-8.13, 0.44, 26.27], [-9.97, -0.61, 24.96], [-7.91, -1.66, 25.15], [-8.12, 0.46, 23.77], [-6.04, -0.58, 23.87], [-7.79, -1.8, 22.83], [-9.84, -0.65, 22.35], [-6.13, -0.51, 21.52], [-8.12, 0.65, 21.42], [-10.28, -1.72, 19.66], [-8.13, -1.42, 20.62], [-10.21, 1.51, 31.06], [-9.69, -2.77, 30.97], [-11.51, -3.84, 29.96], [-12.04, 0.44, 29.97], [-9.69, -2.77, 28.66], [-10.21, 1.51, 28.71], [-12.02, 0.44, 27.49], [-11.51, -3.84, 27.48], [-10.21, 1.51, 26.27], [-9.69, -2.77, 26.27], [-11.5, -3.88, 25.1], [-12.04, 0.4, 24.99], [-9.67, -2.79, 23.88], [-10.21, 1.43, 23.75], [-11.96, 0.45, 22.45], [-11.47, -3.83, 22.74], [-10.22, 1.4, 20.78], [-9.62, -2.88, 21.52], [-11.37, -3.94, 20.42], [-12.1, 0.05, 19.94], [-11.77, -1.7, 31.06], [-13.85, -0.63, 30.97], [-2.68, 3.65, 29.96], [-13.59, -2.77, 29.97], [-13.85, -0.63, 28.66], [-11.77, -1.7, 28.71], [-13.58, -2.77, 27.49], [-2.68, 3.65, 27.48], [-11.77, -1.7, 26.27], [-13.85, -0.63, 26.27], [-2.65, 3.67, 25.05], [-13.56, -2.76, 25.05], [-13.82, -0.67, 23.69], [-11.75, -1.72, 23.83], [-13.62, -2.9, 22.61], [-2.72, 3.53, 22.62], [-11.85, -1.79, 21.48], [-13.86, -0.9, 21.19], [-2.6, 3.63, 19.98], [-13.79, -3.34, 20.16], [-0.35, 0.44, 31.06], [-2.42, 1.51, 30.97], [-4.24, 0.44, 29.96], [-2.17, -0.63, 29.97], [-2.42, 1.51, 28.66], [-0.34, 0.44, 28.71], [-2.16, -0.63, 27.49], [-4.24, 0.44, 27.48], [-0.35, 0.44, 26.27], [-2.42, 1.51, 26.27], [-4.25, 0.44, 25.09], [-2.16, -0.66, 25.03], [-2.42, 1.48, 23.91], [-0.33, 0.41, 23.88], [-2.19, -0.59, 22.55], [-4.25, 0.51, 22.68], [-0.18, 0.26, 21.57], [-2.51, 1.53, 21.49], [-4.31, 0.54, 20.34], [-2.0, -0.28, 20.04], [-4.5, 2.58, 31.06], [-6.58, 3.65, 30.97], [-8.39, 2.58, 29.96], [-6.32, 1.51, 29.97], [-6.58, 3.65, 28.66], [-4.5, 2.58, 28.71], [-6.31, 1.51, 27.49], [-8.4, 2.58, 27.48], [-4.5, 2.58, 26.27], [-6.58, 3.65, 26.27], [-8.44, 2.6, 24.97], [-6.34, 1.53, 25.05], [-4.0, -1.66, 23.81], [-4.5, 2.61, 23.84], [-6.27, 1.63, 22.61], [-8.37, 2.6, 22.46], [-4.55, 2.76, 21.26], [-4.01, -1.57, 21.22], [-5.86, -2.32, 19.97], [-6.48, 1.65, 20.2]], "largest_force_eV_per_A": 0.039}, "notes_on_the_results": {"warnings": ["The joined cell has rearranged, moving an atom of Ni in Ni₃Si by 1.2 Å, and another search could end elsewhere."]}, "run_times": ["structure search with the learned potential PET-MAD and D3 (190 atoms): 608 s on 16 vCPUs (AMD EPYC).", "r²SCAN+rVV10 relaxation of a slab in our DFT code, 7 runs (90 to 190 atoms): 165 to 2,190 s each on 16 vCPUs (AMD EPYC, Intel Xeon).", "r²SCAN+rVV10 single point of a slab in our DFT code, 7 runs (90 to 190 atoms): 103 to 738 s each on 16 vCPUs (Intel Xeon)."]}